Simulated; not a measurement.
{"formula": "MgMnV4O12", "space_group": "C2", "property": "relaxed structure and formation energy", "method": {"name": "r²SCAN+U (U = 1.7 eV on Mn and 1 eV on V)", "program": "dft", "known_error": "On oxides and halides with a U in our tests, it missed measured formation enthalpies by 0.03 eV per atom and volumes by 1% on average. Its competing phases and elements may have used any of our builds. Put on one zero, their energies agreed within 0.13 meV per atom in nine of ten, but about one magnetic run in fifty ended in another state."}, "notes": ["A learned potential took the relaxation's first steps, and DFT finished it. No distortion of lower symmetry was looked for, except any that an order of spins or orbitals brings, so the crystal may be unstable against one.", "The hull is built from a list of measured and predicted phases of these elements, in the same method. Most of those were relaxed by a learned potential and then loosely by DFT, which in a few left the potential's cell as it was.", "The energies of the metals with a U, and of O₂, F₂ and Cl₂, each have a shift that is fitted to measured formation enthalpies.", "A label such as V1 counts that element's sites, in the structure's order.", "The formation energy is relative to hcp Mg, Mn's fitted energy, V's fitted energy and O₂'s fitted energy.", "The relaxed crystal is itself among the listed phases, one from the Materials Project.", "In our tests on oxides of divalent Mn or Ni, the gap in r²SCAN with a U was mostly too narrow, by up to 1.8 eV.", "r²SCAN+U can choose the wrong magnetic order, or give one to a crystal that really has none."], "caution": "Some of these results are doubtful; see the notes after them.", "values": {"formation_energy_eV_per_atom": -2.36, "energy_above_hull_meV_per_atom": 81, "band_gap_eV": 1.99, "gap_is_direct": false, "least_direct_gap_eV": 2.06, "density_g_per_cm3": 3.25, "volume_Å3_per_atom": 13.49, "magnetic_order": "ferromagnetic", "kind_of_order_is_decided_in_this_method": false, "net_moment_μB_per_formula_unit": 5.0, "dimensions_of_bonding": 3, "is_polar": true, "nearest_neighbours_Å": {"V–O": 1.59, "Mg–O": 2.01, "Mn–O": 2.1}, "neighbours": {"Mg": "6 O (2 at 2.01, 2 at 2.24 and 2 at 2.28 Å)", "Mn": "6 O (2 at 2.10, 2 at 2.17 and 2 at 2.23 Å) [MnO₆ octahedron, angles 75 to 101°]", "V1 and V2": "4 O at 1.59 to 1.83 Å [VO₄ tetrahedron, uneven bonds, angles 97 to 114°]", "O1 and O2": "1 V at 1.69 to 1.71 Å, 1 Mg at 2.01 to 2.24 Å and 1 Mn at 2.17 to 2.23 Å", "O3": "1 V at 1.63 Å and 1 Mn at 2.10 Å (V–O–Mn 128°)", "O4": "2 V at 1.79 and 1.83 Å (133° apart) and 1 Mg at 2.28 Å", "O5": "1 V at 1.59 Å", "O6": "2 V at 1.76 and 1.78 Å (146° apart)"}, "shortest_distances_of_other_pairs_Å": {"Mg–V": 2.99, "V–V": 3.32, "Mn–V": 3.35, "Mg–Mn": 3.38}, "lowest_mixture_of_other_formulas": [{"formula": "MgV2O6", "space_group": "C2/c", "share_of_atoms": 0.5, "formation_energy_eV_per_atom": -2.549, "structure_is_by_analogy": true}, {"formula": "MnV2O6", "space_group": "C2/m", "share_of_atoms": 0.5, "formation_energy_eV_per_atom": -2.333, "structure_is_from": "the Materials Project"}], "energy_above_that_mixture_meV_per_atom": 81}, "structure": {"cell": {"a": 10.678, "b": 8.428, "c": 5.832, "beta": 112.27}, "sites": [["Mg", "2a", 0, -0.0043, 0], ["Mn", "2b", 0, 0.1985, 0.5], ["V", "4c", 0.203, 0.8515, 0.4601], ["V", "4c", 0.2067, 0.6549, 0.9693], ["O", "4c", 0.122, 0.1315, 0.8912], ["O", "4c", 0.1248, 0.0293, 0.4031], ["O", "4c", 0.1332, 0.3661, 0.4525], ["O", "4c", 0.1361, 0.7798, 0.1471], ["O", "4c", 0.143, 0.4827, 0.9453], ["O", "4c", 0.1536, 0.7406, 0.6678]], "relaxed_in": "r²SCAN+U (U = 1.7 eV on Mn and 1 eV on V)", "before_relaxation": {"source": "a calculated one from the Materials Project", "space_group": "C2", "cell": {"a": 10.765, "b": 8.696, "c": 5.942, "beta": 112.06}, "sites": [["Mg", "2a", 0, 0, 0], ["Mn", "2b", 0, 0.1953, 0.5], ["V", "4c", 0.201, 0.8509, 0.4591], ["V", "4c", 0.205, 0.6565, 0.9693], ["O", "4c", 0.1222, 0.1322, 0.8907], ["O", "4c", 0.1226, 0.0272, 0.3988], ["O", "4c", 0.1331, 0.3625, 0.4541], ["O", "4c", 0.1349, 0.7786, 0.1489], ["O", "4c", 0.1394, 0.4862, 0.9418], ["O", "4c", 0.1527, 0.7432, 0.6703]]}}, "notes_on_the_results": {"notes": ["Through its 6 O, Mg shares edges with 2 Mn and 2 V, and corners with 4 V. Through its 6 O, Mn shares edges with 2 Mg, and corners with 6 V. Through its 4 O, V1 shares an edge with 1 Mg, and corners with 2 Mn and 2 V (V–O–V 133 to 146°). Through its 4 O, V2 shares corners with 2 Mg, 1 Mn and 2 V (V–O–V 133 to 146°).", "Another structure of this formula, one from the Materials Project in space group C2 too but with its atoms arranged differently, lies 81 meV per atom below the crystal. That structure has a formation energy of −2.441 eV per atom and 13.8 Å³ per atom, and is listed with 18 atoms in its primitive cell. On its own mesh of k-points, that structure's gap is 1.9 eV in r²SCAN+U (a full calculation may find another magnetic order, and a gap that differs by about 1 eV).", "The MgV₂O₆ in the mixture lies 12 meV per atom below a measured form, which is in space group C2/m (COD 1522587).", "The magnetic order is undecided, since the lowest states are too close to rank with confidence.", "Occupations of the d shells' natural orbitals, out of 1 for each spin, with U = 1.7 eV on Mn and 1 eV on V: Mn, majority 0.99 × 3, 0.97, 0.95 and minority 0.09, 0.08, 0.03 × 2, 0.02; V1, majority 0.39, 0.37, 0.33, 0.32, 0.28 and minority 0.37, 0.34, 0.31, 0.27 × 2; V2, majority 0.39, 0.35, 0.34, 0.28, 0.27 and minority 0.39, 0.35, 0.33, 0.27, 0.25.", "The band gap is indirect, from Γ to a point near k = (1, 0.05, −0.33). Both edges of the gap belong to the majority spin. The least direct gap within one spin lies at a point near k = (0.11, 0.01, −0.23). Here k is in the reciprocal axes of the conventional cell."]}, "run_times": {"relaxation_and_ground_state": ["The learned potential PET-OMat, first guess at the structure, which DFT may not use (18 atoms): 11 s on 4 vCPUs (AMD EPYC).", "r²SCAN+U single point, 5 runs (18 atoms, spin-polarised): from 21 s (36 k-points, light settings) to 22 s (48 k-points, light settings) on 4 vCPUs (AMD EPYC), summing to 1.8 min.", "r²SCAN+U single point, 11 runs (spin-polarised): from 10 s (18 atoms, 64 k-points, light settings) to 2.8 min (72 atoms, 48 k-points) on 16 vCPUs (AMD EPYC), summing to 7.0 min.", "r²SCAN+U relaxation (18 atoms, 36 k-points, spin-polarised, 9 steps): 24 s on 16 vCPUs (AMD EPYC).", "r²SCAN+U single point with band energies, 3 runs (18 atoms, 192 k-points, spin-polarised): from 31 s (bands at 30 k-points) to 44 s (bands at 89 k-points) on 16 vCPUs (AMD EPYC), summing to 1.9 min.", "Together these used 2.6 vCPU-hours."]}}